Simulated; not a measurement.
{"formula": "Sr2CaPt4Ge3", "space_group": "P-4m2", "property": "optical response and colour of a metal", "method": {"name": "r²SCAN", "program": "dft", "known_error": "In our tests on 21 metals, its reflectance near 633 nm missed the measured one by 4 percentage points in the median, but by 19 to 28 in copper, TiN and AuAl₂, and in an earlier test by 38 in VN."}, "notes": ["The spectrum is that of independent particles, without local fields or spin–orbit coupling. The free electrons' damping isn't calculated, but taken as 0.1 eV. The transitions between bands are smeared by 0.1 eV, and their lifetimes, which would smooth peaks and dips, are left out.", "The lowest plasmon is taken as the first energy at which ε₁ rises through zero with an ε₂ under 2, or under 5 if that zero is sharp. The strongest peak of energy loss can lie far higher. Over 8 eV ε₁ often grazes zero, so the plasmon can be many eV wide, and another zero could have counted. Its energy hasn't been tested against measurement."], "values": {"unscreened_plasma_energy_of_free_electrons_eV": 3.74, "least_unscreened_plasma_energy_over_polarisations_eV": 3.22, "polarisation_of_plasmon_and_onset": "across c", "lowest_plasmon_eV": 13.34, "interband_onset_eV": null, "reflectance_percent": {"450 nm": 38, "550 nm": 45, "633 nm": 46, "650 nm": 48}, "permittivity_at_633_nm": {"ε1": -4.5, "ε2": 8.1}, "interband_ε2": {"0.5 eV": 72, "0.75 eV": 44, "1 eV": 33, "1.25 eV": 20, "1.5 eV": 17, "2 eV": 7.5, "3 eV": 9.5, "5 eV": 6.3}, "plasmonic_quality_−ε1/ε2_at_633_nm": 0.56, "colour_CIELAB": {"L*": 73, "a*": -1, "b*": 8, "C*": 8}, "sunlight_absorbed_by_an_opaque_piece_percent": 45, "daylight_through_a_10_nm_film_percent": 45, "width_of_hyperbolic_range_eV": 0.0, "absorption_of_a_small_sphere_in_water_um2_per_um3": {"400 to 700 nm": 22, "700 to 1350 nm": 8.9}, "mean_interband_ε2_from_800_to_2500_nm": 34}, "structure": {"cell": {"a": 4.389, "c": 10.869}, "sites": [["Sr", "2g", 0, 0.5, 0.2648], ["Ca", "1a", 0, 0, 0], ["Pt", "1c", 0.5, 0.5, 0.5], ["Pt", "1d", 0, 0, 0.5], ["Pt", "2g", 0, 0.5, 0.844], ["Ge", "1b", 0.5, 0.5, 0], ["Ge", "2g", 0, 0.5, 0.6181]], "relaxed_in": "r²SCAN", "starting_structure": "a calculated one from the Alexandria database"}, "ground_state": {"method": "r²SCAN", "program": "dft", "energy_above_hull_meV_per_atom": 102, "magnetic_order": "none"}, "notes_on_the_results": {"notes": ["A reflectance is a flat surface's at normal incidence, and the colour is that of its mirror reflection in daylight. They and ε are means over polarisations. The film is free-standing, and the sunlight is AM1.5G. The sphere is far smaller than the wavelength, and a value for a range is a mean over photon energy.", "The crystal is so anisotropic that the film is calculated from the whole tensor of ε, and not from its mean. The film's value is the daylight that passes through flat grains which are much wider than the wavelength, averaged over all their orientations, for unpolarised light that falls face on. A single crystal 10 nm thick would pass 42 to 49%, depending on its orientation. A film whose grains are far smaller than its thickness would pass 45%, by Bruggeman's effective medium. We haven't tested either model of the grains against a measured film, and grains of a size between them can give a value outside both.", "The free electrons' plasma energy is 3.74 eV (4.0 across c and 3.2 along c). The plasmon is given for light polarised across c, where the crystal conducts best. That polarisation's ε₁ first rises through zero at 1.88 eV, but with an ε₂ of 6.8 that is too damped to count as a plasmon. The lowest zero that is sharp, or has little loss, is the plasmon at 13.34 eV.", "Up to 8 eV, the mean ε₂ of the transitions between bands has a local peak of 10 at 2.8 eV. For light polarised across c, the ε₂ of the transitions between bands is already over 1 at 0.3 eV, the lowest energy that is looked at, so no onset is given. A clear window, in which it stays under 1 just above the plasmon, is looked for only where the plasmon lies under 5 eV.", "At 633 nm, by axis, ε is 1.6 + 6.2i across c and −17 + 12i along c. Depending on the polarisation, it reflects 30% across c and 77% along c, a contrast of 48 points by the unrounded values.", "Between 0.5 and 5 eV, a small sphere of it in water absorbs with its most prominent peak at 2.45 eV, where its cross-section for each volume is 30 μm² per μm³ and ε is −4.0 + 4.2i for the polarisation that absorbs most. By 5 eV that cross-section has risen further, to 62. The sphere's plasmon needs ε₁ near −3.5 and a small ε₂.", "From 4.15 eV to 5.54 eV, ε₁ is negative for one polarisation and positive for another, and that is the widest of several such stretches. But to count as hyperbolic it has to be larger in size than ε₂ in both, and no such range is 0.05 eV wide. Within that stretch it comes nearest at 5.36 eV, where ε is 0.97 + 5.6i across c and −0.77 + 4.5i along c."]}, "run_times": {"this_property": ["r²SCAN single point with independent-particle optics (10 atoms, 294 k-points, 147-point k-mesh for the optics, 171 bands, k·p interpolation between the k-points): 1.7 min on 4 vCPUs (Intel Xeon)."]}}